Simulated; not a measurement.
{"formula": "Ti6PdPt", "space_group": "Pm-3", "property": "electric field gradients and quadrupole couplings", "method": {"name": "r²SCAN", "program": "our DFT code", "known_error": "In our tests on 74 crystals, none a known magnet or with a U, 83 quadrupole couplings lay typically 10% from the measured ones, but small ones can be far off, and in four salts with nearly degenerate d orbitals Fe's Mössbauer splittings were mostly 1.6 to 3 times too large."}, "notes": ["The gradients are for atoms at rest. Vzz is the tensor's principal value of largest size. A coupling is the size of eQVzz/h, for the isotope's tabulated quadrupole moment Q (Stone, IAEA, INDC(NDS)-0833, 2021).", "Spin–orbit coupling is left out, which can move the gradients at and beside Pt. In our tests it moved some heavy elements' by next to nothing, and Bi's in Bi₂Se₃ by over half.", "The gradient at Pd is what is left of large parts that cancel. In our repeats of gradients over 0.3 × 10²¹ V/m² that passed our other checks, our DFT code's and VASP's sizes differed by over a quarter at 3 of 36 sites of Pd and 12 of 55 of Pt.", "The gradients are those of the magnetic state, whose order, uneven filling of the orbitals or slight distortion can give a site a gradient or an asymmetry that the structure's symmetry forbids. Where it makes a site's atoms differ, the largest is given. An NQR line leaves out the hyperfine field of that order, which would split it."], "caution": "Some of these results are doubtful; see the notes after them.", "structure": {"cell": {"a": 5.044}, "sites": [["Ti", "6f", 0.2507, 0, 0.5], ["Pd", "1a", 0, 0, 0], ["Pt", "1b", 0.5, 0.5, 0.5]], "relaxed_in": "r²SCAN", "starting_structure": "a calculated one from the Open Quantum Materials Database"}, "values": {"sites": {"Ti": {"Vzz_1e21_V_per_m2": 4.74, "asymmetry": 0.2, "Vzz_axis": "along ⟨100⟩ (towards a neighbouring Ti)", "isotope": "49Ti", "quadrupole_coupling_size_MHz": 28.3, "highest_NQR_line_MHz": 6.04}, "Pd": {"Vzz_1e21_V_per_m2": 0.52, "asymmetry": 0.41, "isotope": "105Pd", "quadrupole_coupling_size_MHz": 8.37, "highest_NQR_line_MHz": 2.44}, "Pt": {"Vzz_1e21_V_per_m2": null}}}, "ground_state": {"method": "r²SCAN", "program": "our DFT code", "energy_above_hull_meV_per_atom": 2, "magnetic_order": "ferrimagnetic", "kind_of_order_is_decided_in_this_method": false}, "notes_on_the_results": {"notes": ["In 10²¹ V/m², Vzz comes out as +1.05 (asymmetry 0.60) at Pt. That isn't given as a value, since this run lacks the harder PAW data that we use for that element.", "At Pd, a coarser mesh of k-points may change the gradient by up to a quarter, or by 0.04 × 10²¹ V/m² where it is small.", "The remaining notes are on the crystal's structure and ground state.", "The magnetic order is undecided, since the lowest states are too close to rank with confidence. DFT often gives a metal weak moments that the real one lacks, so this one's may not be real."]}, "run_times": {"this_property": ["Our DFT code, r²SCAN single point with electric field gradients, 2 runs (8 atoms, spin-polarised): 50 s (1,458 k-points) and 94 s (3,168 k-points) on 16 vCPUs (AMD EPYC)."]}}